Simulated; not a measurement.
{"formula": "Y5GaTe5", "space_group": "C2/m", "property": "orbital make-up of the electronic states", "method": {"name": "r²SCAN+rVV10, with Löwdin's projections of the states", "program": "our DFT code", "known_error": "In our tests on 61 crystals, our DFT code and VASP agreed within 0.05 eV on a centre and 1 point on a share nine times in ten, but another choice of orbitals often changes a share by 10 to 60% of itself, and typically moves a centre by 0.1 eV, or by 0.3 for an early metal's d and 0.7 for a metal's p."}, "notes": ["Our DFT code projects the states on free atoms' orbitals, made orthogonal by Löwdin's method, and our own script averages over energy, so counts and shares are approximate.", "A shell's centre is the mean energy of the middle 80% of its filled states, over all its element's atoms, and its marks are the means around their 10% and 90% points. Its count includes its share of the bonds, so a formally empty shell has one too.", "Energies are from the Fermi level, and states are counted down to −17 eV. A shell may have gaps between its marks, so its centre is a mean and needn't be a level. Weight in a distant band can pull a mark far out, and the centre too.", "Densities of states are of both spins, and are converged to about 5%, except beside narrow peaks and in dips. Those at the Fermi level are averaged over about 0.1 eV, so beside a steep edge they take in its tail.", "The rest of the states lies in shells that aren't named, such as most elements' outer s, or in no orbital, as between the atoms. Most metals' empty p shells aren't projected on, so their neighbours' counts and shares take in part of that weight.", "The d shell of Y is wide enough to take in part of the neighbours' states, so its weight in the filled states and at the Fermi level can be too high.", "These states are calculated without spin–orbit coupling, which would split Te 5p."], "values": {"filled_shells": {"Y 4d": {"electrons_per_atom": 2.0, "centre_eV": null, "lower_mark_eV": null, "upper_mark_eV": -0.5}, "Ga 4s": {"electrons_per_atom": 1.2, "centre_eV": -5.74, "lower_mark_eV": -6.1, "upper_mark_eV": -3.9}, "Ga 4p": {"electrons_per_atom": 2.7, "centre_eV": -0.85, "lower_mark_eV": -3.3, "upper_mark_eV": -0.3}, "Te 5s": {"electrons_per_atom": 1.7, "centre_eV": -11.57, "lower_mark_eV": -12.0, "upper_mark_eV": -10.9}, "Te 5p": {"electrons_per_atom": 4.6, "centre_eV": -3.17, "lower_mark_eV": -4.4, "upper_mark_eV": -1.8}}, "states_at_the_fermi_level_per_eV_per_atom": 0.11, "mean_states_per_eV_per_atom_in_ranges_from_the_fermi_level": {"−1.5 to 0 eV": 0.41, "−0.3 to 0 eV": 0.2, "0 to 0.3 eV": 0.11, "0 to 1.5 eV": 0.3}, "shares_at_the_fermi_level_percent": {"Y 4d": 58, "Ga 4p": 24, "Te 5p": 15, "the rest": 4}, "states_at_the_fermi_level_per_eV_per_atom_of_its_element": {"Y 4d": 0.14, "Ga 4s": 0.0, "Ga 4p": 0.29, "Te 5s": 0.001, "Te 5p": 0.036}}, "structure": {"cell": {"a": 13.724, "b": 6.101, "c": 8.588, "beta": 108.64}, "sites": [["Y", "2a", 0, 0, 0], ["Y", "4i", 0.3433, 0, 0.6805], ["Y", "4i", 0.344, 0, 0.1611], ["Ga", "2b", 0, 0.5, 0], ["Te", "2d", 0, 0.5, 0.5], ["Te", "4i", 0.1656, 0, 0.828], ["Te", "4i", 0.1741, 0, 0.3354]], "relaxed_in": "r²SCAN+rVV10", "starting_structure": "a calculated one from the Alexandria database"}, "ground_state": {"method": "r²SCAN+rVV10", "program": "our DFT code", "energy_above_hull_meV_per_atom": 36, "magnetic_order": "none"}, "notes_on_the_results": {"notes": ["Part of Y 4d lies far down, among the s bands, which pull its lower mark down to −8.2 eV, and can pull its centre too, which comes out at −2.71 eV, so neither is given as a value.", "Within 1.5 eV of the Fermi level the density of states, per eV and atom and averaged over about 0.1 eV, is highest (0.93) at −0.65 eV. It stays above half of that from −0.93 to −0.38 eV. Unaveraged, it is under 0.002, as in a gap or a very light band, from about −1.32 to −1.02 eV."]}, "run_times": {"this_property": ["Our DFT code, r²SCAN+rVV10 single point with density of states (11 atoms, 245 k-points, 1,152-point k-mesh for the density of states): 2.1 min on 16 vCPUs (AMD EPYC)."]}}